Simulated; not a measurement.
{"formula": "RhAuAl2", "space_group": "P4/mmm", "property": "relaxed structure and formation energy", "method": {"name": "r²SCAN", "program": "dft", "known_error": "On alloys and other crystals with few anions or none in our tests, it missed measured formation enthalpies by 0.05 eV per atom and volumes by 1.5% on average. Its competing phases and elements may have used any of our builds. Put on one zero, their energies agreed within 0.13 meV per atom in nine of ten, but about one magnetic run in fifty ended in another state."}, "notes": ["A learned potential took the relaxation's first steps, and DFT finished it. No distortion of lower symmetry was looked for, except any that an order of spins or orbitals brings, so the crystal may be unstable against one.", "The values with spin–orbit coupling rest on a further run, with no atom moved. All the others leave it out.", "The hull is built from a list of measured and predicted phases of these elements, in the same method. Most of those were relaxed by a learned potential and then loosely by DFT, which in a few left the potential's cell as it was.", "In our tests the cohesive energies of 22 transition metals missed by 0.4 eV per atom on average, and a compound carries its elements' errors in proportion.", "The states at the Fermi level are averaged over about 0.1 eV.", "The formation energy is relative to fcc Rh, fcc Au and fcc Al.", "Our list of phases has no other structure of this formula, so none was compared."], "structure": {"cell": {"a": 3.011, "c": 6.45}, "sites": [["Rh", "1a", 0, 0, 0], ["Au", "1b", 0, 0, 0.5], ["Al", "2h", 0.5, 0.5, 0.228]], "relaxed_in": "r²SCAN", "before_relaxation": {"source": "a calculated one from the Alexandria database", "space_group": "P4/mmm", "cell": {"a": 3.05, "c": 6.447}, "sites": [["Rh", "1a", 0, 0, 0], ["Au", "1b", 0, 0, 0.5], ["Al", "2h", 0.5, 0.5, 0.2281]]}}, "values": {"formation_energy_eV_per_atom": -0.711, "energy_above_hull_meV_per_atom": 76, "cohesive_energy_eV_per_atom": 4.72, "band_gap_eV": 0.0, "states_at_fermi_level_per_eV_per_atom": 0.35, "unenhanced_sommerfeld_coefficient_mJ_per_K2_per_mol_of_atoms": 0.82, "density_g_per_cm3": 10.05, "volume_Å3_per_atom": 14.62, "magnetic_order": "none", "formation_energy_with_spin_orbit_eV_per_atom": -0.721, "band_gap_with_spin_orbit_eV": 0.0, "states_at_fermi_level_with_spin_orbit_per_eV_per_atom": 0.35, "dimensions_of_bonding": 3, "is_polar": false, "nearest_neighbours_Å": {"Rh–Al": 2.59, "Au–Al": 2.76}, "neighbours": {"Rh": "8 Al at 2.59 Å and 4 Rh at 3.01 Å", "Au": "8 Al at 2.76 Å and 4 Au at 3.01 Å", "Al": "4 Rh at 2.59 Å, 4 Au at 2.76 Å and 5 Al (1 at 2.94 and 4 at 3.01 Å)"}, "shortest_distances_of_other_pairs_Å": {"Rh–Au": 3.23}, "lowest_mixture_of_other_formulas": [{"formula": "RhAl", "space_group": "Pm-3m", "share_of_atoms": 0.5, "formation_energy_eV_per_atom": -1.167, "structure_is_from": "the Materials Project"}, {"formula": "Au7Al4", "space_group": "P2_1/m", "share_of_atoms": 0.275, "formation_energy_eV_per_atom": -0.349, "structure_is_from": "our own calculations"}, {"formula": "AuAl2", "space_group": "Fm-3m", "share_of_atoms": 0.225, "formation_energy_eV_per_atom": -0.483, "structure_is_from": "the Materials Project"}], "energy_above_that_mixture_meV_per_atom": 76}, "notes_on_the_results": {"notes": ["No lower state came from starting with parallel or opposed spins."]}, "run_times": {"relaxation_and_ground_state": ["The learned potential PET-MAD, first guess at the structure, which DFT may not use (4 atoms): 9 s on 4 vCPUs (Intel Xeon).", "r²SCAN single point, 9 runs: from 4 s (4 atoms, 512 k-points, light settings) to 12 s (8 atoms, 256 k-points, spin-polarised, light settings) on 4 vCPUs (AMD EPYC), summing to 79 s.", "r²SCAN relaxation (4 atoms, 648 k-points, 6 steps): 10 s on 4 vCPUs (AMD EPYC).", "r²SCAN relaxation (4 atoms, 3,388 k-points, 6 steps): 11 s on 16 vCPUs (AMD EPYC).", "r²SCAN single point with band energies (4 atoms, 726 k-points, bands at 325 k-points): 9 s on 4 vCPUs (AMD EPYC).", "r²SCAN single point with density of states (4 atoms, 2,744 k-points): 16 s on 4 vCPUs (AMD EPYC).", "r²SCAN+SOC single point with density of states (4 atoms, 2,744 k-points): 16 s on 16 vCPUs (AMD EPYC).", "Together these used 15 vCPU-minutes."]}}